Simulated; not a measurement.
{"formula": "SrFe12O19", "space_group": "P6_3/mmc", "property": "band gap and magnetic moments under pressure", "method": {"name": "r²SCAN+U (U = 2.5 eV on Fe), from cells of slightly less and more volume with the shape and atoms relaxed, at 0 K", "program": "dft", "known_error": "In our tests of r²SCAN on nine mostly stiff crystals without moments, the gap's dE/d ln V was on average 1.0 eV from the measured one and its dE/dP 7 meV per GPa, though a soft crystal's error per GPa can be many times that, and those tests say nothing of a magnet's slopes."}, "notes": ["The remaining notes are on the crystal's structure and ground state.", "In our tests on oxides, the gap in r²SCAN with a U missed measured ones by 0.5 eV on average, and was about as often too wide as too narrow.", "r²SCAN+U can choose the wrong magnetic order, or give one to a crystal that really has none."], "caution": "Some of these results are doubtful; see the notes after them.", "values": {"gap_slope_with_pressure_meV_per_GPa": -19.7, "gap_slope_with_log_volume_eV": 3.58, "least_direct_gap_slope_with_log_volume_eV": null, "log_moment_slope_with_log_volume": 0.1, "hydrostatic_bulk_modulus_GPa": 182}, "structure": {"cell": {"a": 5.901, "c": 23.041}, "sites": [["Sr", "2c", "1/3", "2/3", 0.25], ["Fe", "2a", 0, 0, 0], ["Fe", "2b", 0, 0, 0.25], ["Fe", "4f", "1/3", "2/3", 0.5272], ["Fe", "4f", "1/3", "2/3", 0.6909], ["Fe", "12k", 0.1688, 0.3376, 0.1092], ["O", "4e", 0, 0, 0.1521], ["O", "4f", "1/3", "2/3", 0.0553], ["O", "6h", 0.8181, 0.6362, 0.25], ["O", "12k", 0.1569, 0.3138, 0.5526], ["O", "12k", 0.4957, 0.9914, 0.1514]], "relaxed_in": "r²SCAN+U (U = 2.5 eV on Fe)", "starting_structure": "a measured one from the Crystallography Open Database"}, "ground_state": {"method": "r²SCAN+U", "program": "dft", "energy_above_hull_meV_per_atom": 1, "band_gap_eV": 1.78, "magnetic_order": "ferrimagnetic"}, "notes_on_the_results": {"notes": ["With 2% less and more volume (steps of 0.02 in ln V), and the shape and atoms relaxed, in the same magnetic order, the pressure changes by +3.80 and −3.47 GPa, which is a bulk modulus of 182 GPa. Each 1% of volume changes a by 0.29% and c by 0.43%.", "The r²SCAN+U gap changes by −74 meV when squeezed and by +70 meV when stretched, so dE/d ln V is 3.58 eV and dE/dP is −19.7 meV per GPa.", "The least direct gap changes by −84 meV when squeezed and by +40 meV when stretched. Those make no single slope. The squeezed side alone gives a dE/d ln V of 4.20 eV and the stretched side 2.00, and neither counts as a result.", "The integral of the spin density's size, which is 1.69 μB per atom, changes by −0.22% when squeezed and by +0.20% when stretched, so d ln m/d ln V is 0.10. The net moment doesn't change."]}, "run_times": {"this_property": ["r²SCAN+U relaxation in a fixed cell, 5 runs (64 atoms, 98 k-points, spin-polarised): from 69 s (2 steps) to 2.6 min (4 steps) on 16 vCPUs (AMD EPYC), summing to 8.7 min.", "r²SCAN+U single point with band energies, 3 runs (64 atoms, 98 k-points, bands at 21 k-points, spin-polarised): 67 to 75 s each on 16 vCPUs (AMD EPYC), summing to 3.5 min.", "Together these used 3.2 vCPU-hours."]}}